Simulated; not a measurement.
{"formula": "RhPt5", "space_group": "P4/mmm", "property": "Bader charges", "method": {"name": "r²SCAN, with Bader's analysis of the density", "program": "our DFT code", "known_error": "In our tests on over 100 crystals, our DFT code's and VASP's mean charges of an element differed by 0.01 e in the median, and by about 0.3 e at most, in perchlorates, where our DFT code's match a calculation with all the electrons."}, "notes": ["Sites are numbered by element in the order of the structure's list, and are given only where an element's atoms differ by 0.05 e or more.", "A Bader charge is not an oxidation state: in a salt it's usually smaller, and in an alloy it also counts how the atoms share the space.", "Our own script averages the atoms' charges, and gives any maximum of the density on a bond between two like atoms of a non-metal or metalloid to those atoms.", "Electrons between the atoms, as in an electride, count as an atom's unless the density has a maximum there.", "The values leave out spin–orbit coupling.", "The remaining notes are on the crystal's structure and ground state.", "The magnetic orders were compared without spin–orbit coupling, which is strong on Rh, and can change which is lowest.", "r²SCAN can give a metal moments that are too large, or that the real one lacks, and can choose the wrong order."], "values": {"mean_charges_e": {"Rh": 0.25, "Pt": -0.05}, "charges_of_unlike_sites_e": {"Pt1": 0.0, "Pt2": -0.02, "Pt3": -0.1}, "mean_basin_volumes_Å3": {"Rh": 13.4, "Pt": 15.4}}, "structure": {"cell": {"a": 2.765, "c": 11.838}, "sites": [["Rh", "1a", 0, 0, 0], ["Pt", "1d", 0.5, 0.5, 0.5], ["Pt", "2g", 0, 0, 0.331], ["Pt", "2h", 0.5, 0.5, 0.161]], "relaxed_in": "r²SCAN", "starting_structure": "a calculated one from the Alexandria database"}, "ground_state": {"method": "r²SCAN", "program": "our DFT code", "energy_above_hull_meV_per_atom": 3, "magnetic_order": "antiferromagnetic"}, "run_times": {"this_property": ["Our DFT code, r²SCAN single point with Bader charges (12 atoms, 648 k-points, spin-polarised): 34 s on 16 vCPUs (AMD EPYC)."]}}